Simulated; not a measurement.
{"formula": "Y2SiCl2", "space_group": "R-3m", "property": "spin–orbit splittings at the band edges", "method": {"name": "r²SCAN with spin–orbit coupling", "program": "dft", "known_error": "In our tests on 11 semiconductors with no atom heavier than tellurium, r²SCAN's split-off energies were typically 5% under the measured ones (in Carrier and Wei, arXiv:cond-mat/0403409), while its gaps are usually too narrow, and its spin splittings have had only one test against measurement (Sakano et al., arXiv:1205.3005)."}, "notes": ["The bands, and so the gap, were made self-consistent with spin–orbit coupling, with no atom moved.", "The crystal has an inversion, which with time reversal keeps every level twofold, so no band's spins are split.", "Coordinates of k are in the reciprocal axes of the conventional cell."], "caution": "The crystal's structure or ground state is in some doubt; see the notes after the results.", "structure": {"cell": {"a": 4.041, "c": 27.724}, "sites": [["Y", "6c", 0, 0, 0.3917], ["Si", "3a", 0, 0, 0], ["Cl", "6c", 0, 0, 0.2185]], "relaxed_in": "r²SCAN+rVV10", "starting_structure": "a calculated one, made by putting other elements into a structure from the Materials Project or the Crystallography Open Database and relaxing it with the learned potential PET-OMat"}, "values": {"r²SCAN_gap_without_the_coupling_eV": 0.13, "r²SCAN_gap_with_the_coupling_eV": 0.13, "valence_top_at": "Γ", "conduction_bottom_at": "zone-boundary point k = (0, 0.5, 1)", "valence_spin_splitting_meV": 0, "valence_spin_splitting_coefficient_α_eV_Å": 0, "conduction_spin_splitting_meV": 0, "conduction_spin_splitting_coefficient_α_eV_Å": 0}, "ground_state": {"method": "r²SCAN+rVV10", "program": "dft", "energy_above_hull_meV_per_atom": 0, "magnetic_order": "none"}, "notes_on_the_results": {"notes": ["Without the coupling, neither edge is a threefold level that lies clear of the other bands, so no split-off energy is given.", "The remaining notes are on the crystal's structure and ground state.", "In r²SCAN+rVV10, a gap as narrow as this crystal's is often half the real one, or less."]}, "run_times": {"this_property": ["r²SCAN single point, 2 runs (5 atoms): 5 s (100 k-points) and 9 s (392 k-points) on 4 vCPUs (Intel Xeon).", "r²SCAN single point with band energies, 2 runs (5 atoms, 242 k-points): 8 s (bands at 21 k-points) and 12 s (bands at 104 k-points) on 4 vCPUs (Intel Xeon).", "r²SCAN+SOC single point with band energies (5 atoms, 121 k-points, with a search for the band edges over many further k-points): 9 s on 16 vCPUs (Intel Xeon).", "Together these used 4.7 vCPU-minutes."]}}